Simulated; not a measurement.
{"formula": "Mg4Ni5Bi4", "space_group": "R3m", "property": "orbital make-up of the electronic states", "method": {"name": "r²SCAN, with Löwdin's projections of the states", "program": "our DFT code", "known_error": "In our tests on 61 crystals, our DFT code and VASP agreed within 0.05 eV on a centre and 1 point on a share nine times in ten, but another choice of orbitals often changes a share by 10 to 60% of itself, and typically moves a centre by 0.1 eV, or by 0.3 for an early metal's d and 0.7 for a metal's p."}, "notes": ["Our DFT code projects the states on free atoms' orbitals, made orthogonal by Löwdin's method, and our own script averages over energy, so counts and shares are approximate.", "A shell's centre is the mean energy of the middle 80% of its filled states, over all its element's atoms, and its marks are the means around their 10% and 90% points. Its count includes its share of the bonds, so a formally empty shell has one too.", "Energies are from the Fermi level, and states are counted down to −12 eV, or −17 for Bi 6s and Bi 6p. A shell may have gaps between its marks, so its centre is a mean and needn't be a level. Weight in a distant band can pull a mark far out, and the centre too.", "Densities of states are of both spins, and are converged to about 5%, except beside narrow peaks and in dips. Those at the Fermi level are averaged over about 0.1 eV, so beside a steep edge they take in its tail.", "The rest of the states lies in shells that aren't named, such as most elements' outer s, or in no orbital, as between the atoms. Most metals' empty p shells aren't projected on, so their neighbours' counts and shares take in part of that weight.", "These states are calculated without spin–orbit coupling, which would split Bi 6p."], "structure": {"cell": {"a": 4.411, "c": 42.932}, "sites": [["Mg", "3a", 0, 0, 0], ["Mg", "3a", 0, 0, 0.2458], ["Mg", "3a", 0, 0, 0.4971], ["Mg", "3a", 0, 0, 0.7479], ["Ni", "3a", 0, 0, 0.0607], ["Ni", "3a", 0, 0, 0.3095], ["Ni", "3a", 0, 0, 0.5624], ["Ni", "3a", 0, 0, 0.8099], ["Ni", "3a", 0, 0, 0.9343], ["Bi", "3a", 0, 0, 0.123], ["Bi", "3a", 0, 0, 0.3733], ["Bi", "3a", 0, 0, 0.6245], ["Bi", "3a", 0, 0, 0.8715]], "relaxed_in": "r²SCAN", "starting_structure": "a calculated one from the Open Quantum Materials Database"}, "values": {"filled_shells": {"Ni 3d": {"electrons_per_atom": 9.1, "centre_eV": -1.64, "lower_mark_eV": -2.9, "upper_mark_eV": -0.8}, "Bi 6s": {"electrons_per_atom": 1.8, "centre_eV": -11.59, "lower_mark_eV": -12.4, "upper_mark_eV": -7.3}, "Bi 6p": {"electrons_per_atom": 4.1, "centre_eV": -3.61, "lower_mark_eV": -5.8, "upper_mark_eV": -1.0}}, "states_at_the_fermi_level_per_eV_per_atom": 0.46, "mean_states_per_eV_per_atom_in_ranges_from_the_fermi_level": {"−1.5 to 0 eV": 1.31, "−0.3 to 0 eV": 0.52, "0 to 0.3 eV": 0.4, "0 to 1.5 eV": 0.23}, "shares_at_the_fermi_level_percent": {"Ni 3d": 50, "Bi 6p": 32, "Bi 6s": 3, "the rest": 14}, "states_at_the_fermi_level_per_eV_per_atom_of_its_element": {"Ni 3d": 0.6, "Bi 6s": 0.046, "Bi 6p": 0.48}}, "ground_state": {"method": "r²SCAN", "program": "our DFT code", "energy_above_hull_meV_per_atom": 54, "magnetic_order": "none"}, "notes_on_the_results": {"notes": ["Within 1.5 eV of the Fermi level the density of states, per eV and atom and averaged over about 0.1 eV, is highest (4.16) at the lower end of that range. Within 1.5 eV of the Fermi level it is lowest (0.10) at +1.10 eV."]}, "run_times": {"this_property": ["Our DFT code, r²SCAN single point with density of states (13 atoms, 9×9×9 k-mesh, 17×17×17 k-mesh for the density of states): 3.7 min on 16 vCPUs (Intel Xeon)."]}}